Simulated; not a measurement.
{"formula": "RbKCl2F8", "space_group": "I-4", "property": "effective masses", "method": {"name": "r²SCAN without spin–orbit coupling or phonons, as the bare bands' conductivity masses, averaged over each edge's carriers at 300 K", "program": "The DFT code and BoltzTraP2 26.3.1"}, "notes": ["A carrier's mass is the harmonic mean over directions.", "The distance to the next band is the least at one k-point, among the states within 0.1 eV of the edge.", "Values are capped at 50 mₑ. A heavier mass is only rough, and the interpolation's noise can make it far too light.", "Coordinates of k are in the reciprocal axes of the conventional cell.", "The remaining notes are on the crystal's structure and ground state.", "The gap of a halide in r²SCAN is typically 25 to 35% too narrow, by our tests."], "caution": "Some of these results are doubtful; see the notes after them.", "values": {"electron_mass_mₑ": 5.7, "electron_masses_by_direction_mₑ": {"in the ab plane": 3.9, "along c": "over 50"}, "electron_density_of_states_mass_mₑ": 19, "effective_density_of_conduction_states_at_300_K_per_cm3": 2e+21, "conduction_bottom_at": "near k = (0.5, 0, 0.03)", "distance_to_the_next_conduction_band_eV": 0.01, "hole_mass_mₑ": 6.4, "hole_masses_by_direction_mₑ": {"in the ab plane": 9.1, "along c": 4.0}, "hole_density_of_states_mass_mₑ": 6.3, "effective_density_of_valence_states_at_300_K_per_cm3": 4e+20, "valence_top_at": "Γ", "distance_to_the_next_valence_band_eV": 0.39}, "structure": {"cell": {"a": 6.03, "c": 10.812}, "sites": [["Rb", "2a", 0, 0, 0], ["K", "2c", 0, 0.5, 0.25], ["Cl", "2b", 0, 0, 0.5], ["Cl", "2d", 0, 0.5, 0.75], ["F", "8g", 0.0629, 0.2943, 0.493], ["F", "8g", 0.1176, 0.7776, 0.7549]], "relaxed_in": "r²SCAN", "starting_structure": "a calculated one from the Alexandria database"}, "ground_state": {"method": "r²SCAN", "program": "dft", "energy_above_hull_meV_per_atom": 35, "magnetic_order": "none"}, "notes_on_the_results": {"notes": ["Electrons, whose edge lies at a point near k = (0.5, 0, 0.03): 3.87 mₑ in the ab plane and 160 along c, with a harmonic mean of 5.74. Their density-of-states mass, with all bands and valleys, is 18.7 mₑ. At the edge's own wavevector, the next band lies 0.03 eV higher. Among the states within 0.1 eV of the edge, that vertical distance falls to about 0.01 eV."], "on_the_method": {"known_error": "We have no test on bands as narrow as its electrons' and holes', whose masses depend strongly on the functional, and whose real carriers often hop as small polarons."}}, "run_times": {"this_property": ["r²SCAN single point with band energies, 2 runs (12 atoms, 4×4×4 k-mesh): 12 s (bands at 1 k-point) and 22 s (bands at 39 k-points) on 4 vCPUs (Intel Xeon).", "r²SCAN single point with band energies, 4 runs (12 atoms, 4×4×4 k-mesh): from 15 s (bands at 266 k-points) to 29 s (bands at 320 k-points) on 16 vCPUs (Intel Xeon), summing to 91 s.", "BoltzTraP2, band interpolation and Boltzmann transport (12 atoms, 6 bands, 541 irreducible k-points): 7 s on 4 vCPUs (Intel Xeon).", "Together these used 27 vCPU-minutes."]}}